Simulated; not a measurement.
{"formula": "Hf3ZrO8", "space_group": "P-1", "property": "point defect", "of": {"defect": "Nb on Hf's site", "site": ["Hf", "2i", 0.2236, 0.2084, 0.9794]}, "method": {"name": "HSE06 supercell at one k-point, with the atoms held where r²SCAN left them after a search in PBEsol, and corrected for its size", "program": "VASP 6.6.1, with our DFT code for the band gap and the permittivities, and pydefect 0.10.1 for the correction", "known_error": "Twenty donors' levels were 0.13 eV from measured ones on average, but the eight deeper than 0.1 eV were 0.3 off and the worst 1.2."}, "notes": ["Where Nb has a partly filled d or f shell, its levels are less sure, since its structures and spins are r²SCAN's, and a hybrid too can misplace such a shell.", "Each charge's spin was chosen in PBEsol, at a k-point that splits degenerate levels, so a higher one may be the true one. Only the nearest neighbours are listed, so longer bonds may be left out.", "The remaining notes are on the crystal's structure and ground state.", "The gap in r²SCAN is typically 20 to 30% too narrow, by our tests."], "caution": "Some of these results are doubtful; see the notes after them.", "structure": {"cell": {"a": 5.124, "b": 5.304, "c": 10.385, "alpha": 89.94, "beta": 89.92, "gamma": 80.54}, "sites": [["Hf", "2i", 0.2232, 0.2082, 0.4791], ["Hf", "2i", 0.2236, 0.2084, 0.9794], ["Hf", "2i", 0.2244, 0.7089, 0.7712], ["Zr", "2i", 0.224, 0.7088, 0.2711], ["O", "2i", 0.0497, 0.9791, 0.1281], ["O", "2i", 0.0504, 0.4769, 0.1206], ["O", "2i", 0.0526, 0.9777, 0.6284], ["O", "2i", 0.0536, 0.4797, 0.6207], ["O", "2i", 0.4289, 0.3458, 0.8335], ["O", "2i", 0.4303, 0.342, 0.3333], ["O", "2i", 0.4306, 0.844, 0.4175], ["O", "2i", 0.4314, 0.8451, 0.9164]], "relaxed_in": "r²SCAN", "starting_structure": "an ordered model of a disordered alloy, made by putting other elements into a structure from the Materials Project or the Crystallography Open Database and relaxing it with the learned potential PET-OMat"}, "values": {"host_band_gap_eV": 5.51, "stable_charges": [1, 0, -1], "further_charges_may_be_stable": true, "transition_levels": [{"charges": "+1/0", "above_valence_band_eV": 3.54, "below_conduction_band_eV": 1.97}, {"charges": "0/-1", "above_valence_band_eV": 4.28, "below_conduction_band_eV": 1.23}]}, "ground_state": {"method": "r²SCAN", "program": "our DFT code", "energy_above_hull_meV_per_atom": 0, "magnetic_order": "none"}, "notes_on_the_results": {"notes": ["Charges from +1 to −3 were calculated, in a supercell of 96 atoms whose images lie 10.6 Å apart. There, at one mean-value k-point, away from Γ, VASP relaxed 18 defect structures with PBEsol, and then, with r²SCAN, the best at each charge that the defect held. A relaxation stops, often at its first step in the second functional, once it is predicted to gain under 4 meV more in the first or 8 meV in the second, and that gain is counted. One that runs out of steps may have up to 50 meV left. The size correction (after Kumagai and Oba) uses a static permittivity of 15 to 21 by axis. Of three sites it is on the one that is lowest at a charge of +1, by 0.00 and 0.02 eV in PBEsol. Its other charges were started only there, and on another site its levels may differ.", "VASP then ran HSE06 on five of the defect's structures and on the perfect cell, with the atoms held. Those are the states that were stable in r²SCAN or might become so, and the hybrid hasn't tested any other charge. The valence-band top is the perfect cell's highest level, moved by r²SCAN's step from its k-point to the true top, and the gap of 5.5 eV is HSE06's by our DFT code. These values leave out spin–orbit coupling, which hardly changes the ground state's gap.", "The study in r²SCAN has these doubts. At a charge of −2, but for the move of the conduction-band bottom to HSE06's, electrons are bound hardly more deeply than in the perfect crystal, if at all, and may lie on the host. So that charge isn't counted. Whether a charge more negative than −1 is stable isn't known, since that turns on an energy that this method can't give. The hybrid ran only on its structures, so a level beside a charge of −2 isn't settled here either.", "As the Fermi level rises through the gap, the defect's charge goes from +1 to 0, then −1. (+1/0) lies 3.54 eV above the valence-band top and 1.97 eV below the conduction-band bottom. (0/−1) lies 4.28 eV above the valence-band top and 1.23 eV below the conduction-band bottom.", "Counting from the valence-band top, the study from r²SCAN's energies, in the same gap, has (+1/0) at 3.68 eV; (0/−1) at 4.25 eV; (−1/−2) at 5.42 eV. Not all of that study's levels are settled.", "At a charge of +1, it has 7 O at 1.94 to 2.25 Å, where Hf had 7 O at 2.04 to 2.25 Å. At a charge of 0, with one unpaired electron and 93% of the atoms' spin on one Nb, it has 7 O at 2.03 to 2.27 Å, where Hf had 7 O at 2.04 to 2.25 Å. At a charge of −1, with two unpaired electrons and 90% of the atoms' spin on one Nb, it has 7 O at 2.13 to 2.29 Å, where Hf had 7 O at 2.04 to 2.25 Å.", "HSE06 often makes so wide a gap too narrow, by a few tenths of an eV or, in the widest, by over 2 eV, so levels may lie further from one edge or both than is given, and one just inside the true gap may be missed."]}, "run_times": {"this_property": ["Our DFT code, r²SCAN single point (24 atoms, 40 k-points): 18 s on 4 vCPUs (AMD EPYC).", "Our DFT code, HSE06 single point with band energies (24 atoms, 18 k-points, bands at 2 k-points): 1.8 min on 16 vCPUs (AMD EPYC).", "Our DFT code, r²SCAN single point with band energies (24 atoms, 72 k-points, bands at 4 k-points): 12 s on 16 vCPUs (AMD EPYC).", "Our DFT code, r²SCAN DFPT Γ-point phonons, permittivity and Born charges with their ground state (24 atoms, 40 k-points, further k-points of its own for the field's response): 94 s on 16 vCPUs (AMD EPYC).", "pydefect, finite-size charge corrections, 24 runs: 2 to 4 s each on 4 vCPUs (AMD EPYC), summing to 69 s.", "Its runs, timed or not, include those on the perfect crystal, and the semilocal search for the defect's structures."]}}